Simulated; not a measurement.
{"formula": "AgAlS2", "space_group": "P3m1", "property": "point defect", "of": {"defect": "S vacancy", "site": ["S", "1c", "2/3", "1/3", 0.2614]}, "method": {"name": "r²SCAN supercell at one k-point, searched from several starting structures in PBEsol, corrected for its size, and set against HSE06's band edges", "program": "VASP 6.6.1, with our DFT code for the band edges and the permittivity, and pydefect 0.10.1 for the correction", "known_error": "Seven anion vacancies' levels were 0.6 eV from measured ones on average; formation energies were 0.5 eV off for Schottky and Frenkel pairs, nearly all in halides, and a like calculation of neutral oxygen vacancies was 0.8 eV off."}, "notes": ["Charges from +2 to 0 were calculated, in a supercell of 48 atoms whose images lie 9.8 Å apart. There, at one mean-value k-point, away from Γ, VASP relaxed eight defect structures with PBEsol, and then, with r²SCAN, the best at each charge that the defect held. A relaxation stops, often at its first step in the second functional, once it is predicted to gain under 4 meV more in the first or 8 meV in the second, and that gain is counted. One that runs out of steps may have up to 50 meV left. The size correction (after Kumagai and Oba) uses a static permittivity of 10 to 33 by axis.", "The remaining notes are on the crystal's structure and ground state.", "The measured crystal that matches it was made under high pressure, and may be only metastable at normal pressure.", "A real form can lie above another if it is made at high pressure or temperature. DFT can also misrank two forms, as r²SCAN puts rutile above anatase, and hcp Co above bcc.", "r²SCAN puts Cu's and Ag's filled d levels too high, so such a compound's gap is typically 0.6 to 1.1 eV too narrow, and can close."], "caution": "Some of these results are doubtful; see the notes after them.", "values": {"host_band_gap_eV": 2.84, "stable_charges": [2, 0], "further_charges_may_be_stable": true, "transition_levels": [{"charges": "+2/0", "above_valence_band_eV": 1.73, "below_conduction_band_eV": 1.11}], "formation_energy_with_fermi_level_at_valence_band_top_eV": {"+2": -1.27, "+1": 0.63, "0": 2.19}, "formation_energy_with_fermi_level_in_mid_gap_eV": 1.58, "growth_for_these_energies": {"favours_the_defect": "most", "chemical_potentials_from_elements_at_0_K_eV": {"S": -0.49}, "in_equilibrium_with": ["elemental Ag", "solid Al₂S₃ from the Materials Project"]}, "opposite_growth": {"chemical_potentials_from_elements_at_0_K_eV": {"S": 0.0}, "in_equilibrium_with": ["elemental S"], "adds_to_formation_energy_eV": 0.49}, "capture_of_a_carrier": {"charge_before": 0, "captures": "hole", "zero_phonon_line_eV": 1.57, "relaxation_energy_eV": 0.54, "mean_phonon_energy_meV": 25, "huang_rhys_factor": 21.9, "classical_barrier_to_nonradiative_capture_eV": 0.49, "emission_peak_if_radiative_eV": 1.03, "emission_width_at_300_K_eV": 0.41}}, "structure": {"cell": {"a": 3.517, "c": 6.852}, "sites": [["Ag", "1a", 0, 0, 0], ["Al", "1b", "1/3", "2/3", 0.4652], ["S", "1a", 0, 0, 0.6462], ["S", "1c", "2/3", "1/3", 0.2614]], "relaxed_in": "r²SCAN", "starting_structure": "a measured one from the Crystallography Open Database"}, "ground_state": {"method": "r²SCAN", "program": "our DFT code", "energy_above_hull_meV_per_atom": 74, "magnetic_order": "none"}, "notes_on_the_results": {"notes": ["The perfect crystal gains by a distortion that a defect or a carrier set off in another calculation, so it is probably unstable at 0 K, and these numbers are for the undistorted form.", "Aligned by the mean electrostatic potential, HSE06's valence-band top lies 0.44 eV below r²SCAN's, and its conduction-band bottom 0.10 eV above r²SCAN's, whose gap is 2.30 eV with the supercell's settings. Unless it is said below, a deep level stays put while those edges move, so its depth changes by that edge's shift.", "The level (+2/0) takes more than one electron at once (negative U), and there the charge +1 lies 0.16 eV higher.", "At a charge of +2, its 3 nearest Al (at first 2.46 Å away) move about 0.25 Å outwards, and its 3 nearest Ag (at first 2.71 Å away) move about 0.6 Å outwards. At a charge of 0, its 3 nearest Al (at first 2.46 Å away) move about 0.1 Å outwards, and its 3 nearest Ag (at first 2.71 Å away) move by 0.5 to 0.7 Å inwards.", "At a charge of 0 the defect can capture a hole from the valence-band top, which frees 1.57 eV. The atoms then move, by 5.1 amu^½ Å in mass-weighted distance, and give 0.54 eV to phonons, so the emission peaks at 1.03 eV. Of that relaxation, 0.20 eV is the correction for the cell's size, mostly for the ions' polarisation beyond it. The motion and its forces are only those within the cell. By the forces that set off that motion, the phonons' mean energy is 25 meV, and so the Huang–Rhys factor is 22. That makes the band 0.27 eV wide at half its height in the cold, and 0.41 eV at 300 K. The two states' parabolas cross 0.49 eV up, which is the classical barrier to capture without light. Any error in HSE06's gap passes into these energies. This capture is at the level (+1/0), 1.57 eV above the valence-band top and 1.28 eV below the conduction-band bottom. That isn't among the levels above, since the state at a charge of +1 misses being stable by 0.16 eV where it comes nearest. In that state, with one unpaired electron and 53% of the atoms' spin on three Ag, its 3 nearest Al (at first 2.46 Å away) move about 0.2 Å outwards, and its 3 nearest Ag (at first 2.71 Å away) move about 0.4 Å inwards. Stiff modes rule the phonons' mean energy, so the Huang–Rhys factor is a lower bound. In our tests in GaN, this method's emission peaks were 0.15 to 0.9 eV too low.", "At a charge of 0 at least one starting structure didn't settle, or rearranged the whole cell, and is left out. It didn't settle on every site, so a lower one may have been missed. No run was made at a negative charge, since the search stops where PBEsol shows no level of the defect's own for more electrons, so such a state isn't ruled out.", "With the Fermi level less than 0.63 eV above the valence-band top its energy is below zero, so it would form until it had pushed the Fermi level back.", "HSE06 often makes so wide a gap too narrow, by a few tenths of an eV or, in the widest, by over 2 eV, so levels may lie further from one edge or both than is given, and one just inside the true gap may be missed. The edges' error also passes into the formation energies of charged states, and of those with a shallow or localised carrier.", "The remaining notes are on the crystal's structure and ground state.", "The crystal lies 74 meV per atom above another structure of this formula, a measured one (COD 1509153) in space group I-42d."]}, "run_times": {"this_property": ["Our DFT code, r²SCAN single point (4 atoms, 196 k-points): 4 s on 4 vCPUs (AMD EPYC).", "Our DFT code, HSE06 single point with band energies (4 atoms, 196 k-points, bands at 4 k-points): 24 s on 16 vCPUs (AMD EPYC).", "Our DFT code, r²SCAN single point with band energies (4 atoms, 320 k-points, bands at 4 k-points): 5 s on 4 vCPUs (AMD EPYC).", "Our DFT code, r²SCAN DFPT Γ-point phonons, permittivity and Born charges with their ground state (4 atoms, 243 k-points, further k-points of its own for the field's response): 32 s on 4 vCPUs (AMD EPYC).", "Our DFT code, r²SCAN DFPT Γ-point phonons with their ground state (4 atoms, 972 k-points): 10 s on 16 vCPUs (AMD EPYC).", "pydefect, finite-size charge corrections, 9 runs: 2 s each on 4 vCPUs (AMD EPYC), summing to 18 s.", "Its runs, timed or not, include those on the perfect crystal, and any on an element, but not those behind its hull of competing phases."]}}